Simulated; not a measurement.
{"formula": "CsOs2O6", "space_group": "Fd-3m", "property": "sound speeds, the Debye temperature, and rough estimates of the thermal conductivity", "method": {"name": "Christoffel's equation for sound, starting from the crystal as relaxed in AM05", "program": "VASP 6.6.1", "run_in": "AM05", "by_quantity": ["Debye temperature, longitudinal speed of sound, transverse speed of sound: AM05, from the elastic constants"], "in_general": "The elastic constants, from strained cells in the ground state's own method, give the speeds and the Debye temperature. Cahill's model gives the conductivity of a glass, and Slack's formula a rough one for the crystal, with no scattering calculated and the anharmonicity guessed from Poisson's ratio. In our test on 51 measured crystals, with r²SCAN's elastic constants, Slack's was typically off by a factor of 2.6, either way. The ground state's own program gives the stresses. Our own scripts fit the elastic constants to them, and apply the published formulas."}, "values": {"longitudinal_sound_speed_of_a_polycrystal_in_km/s": 5.83, "shear_sound_speed_of_a_polycrystal_in_km/s": 3.4, "Debye_mean_of_the_sound_speeds_in_km/s": 3.77, "highest_sound_speed_in_any_direction_in_km/s": 6.0, "lowest_sound_speed_in_any_direction_in_km/s": 3.11, "acoustic_impedance_of_a_polycrystal_in_MRayl": 45.1, "Debye_temperature_from_the_elastic_constants_in_K": 460, "least_lattice_thermal_conductivity_at_300_K_by_Cahill's_model_in_W/(m_K)": 1.03, "lattice_thermal_conductivity_at_300_K_by_Slack's_formula_in_W/(m_K)": null}, "structure": {"origin_choice": 2, "cell": {"a": 10.154}, "sites": [["Cs", "8a", 0.125, 0.125, 0.125], ["Os", "16d", 0.5, 0.5, 0.5], ["O", "48f", 0.4368, 0.125, 0.125]], "relaxed_in": "AM05", "starting_structure": "a calculated one from the Materials Project"}, "notes_on_the_results": {"notes": ["Sound, from the elastic constants by VASP's AM05: in a polycrystal 5.83 km/s lengthwise and 3.40 in shear, from a bulk modulus of 144 GPa, a shear modulus of 89.6 GPa and a density of 7.73 g/cm³. Its acoustic impedance is 45.1 MRayl.", "The three waves' speeds in km/s are 5.61, 3.62 and 3.62 along a. Over all directions they range from 3.11 to 6.00.", "Debye temperature: 460 K, from a mean speed of 3.77 km/s, which is over the single crystal's directions and weights the slowest waves most.", "Cahill's model gives 1.03 W/(m K) at 300 K for the conductivity that its lattice would have as a glass, which is roughly the least that it could have.", "In AM05 it is a metal, whose electrons carry and scatter heat, so Slack's estimate is left out."]}, "run_times": {"this_calculation": ["The learned potential PET-OMat, finite-difference Hessian to precondition DFT's relaxation, 2 runs (18 atoms): 10 s each on 4 vCPUs (AMD EPYC).", "VASP, AM05 relaxation in a fixed cell for the elastic constants, 2 runs (18 atoms, 8×8×8 k-mesh, 4 steps): 11 to 22 min each on 32 vCPUs (AMD EPYC).", "Together these used 18 vCPU-hours."]}}